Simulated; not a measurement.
{"formula": "La2PdAu3Sn2", "space_group": "P3m1", "property": "Mössbauer parameters", "of": {"nucleus": "119Sn"}, "method": {"name": "r²SCAN", "program": "dft", "known_error": "In our tests its isomer shifts missed 27 measured ones by 0.12 mm/s on average, and its splittings were typically a quarter off, and too large for tin(II)."}, "notes": ["The parameters are for atoms at rest. Velocities are for the γ ray of 23.87 keV. The splitting has the sign of eQVzz, for the excited level's tabulated quadrupole moment Q of −132 mb (Stone, IAEA, INDC(NDS)-0833, 2021). A site's number counts its element's sites in the structure's order.", "The isomer shift is against CaSnO₃ or SnO₂, from the density at the nucleus by a straight line that is fitted to the measured shifts of 27 sites. How well it ranks similar crystals hasn't been tested.", "Spin–orbit coupling is left out, which can move the gradients at and beside Au and Sn. In our tests it moved some heavy elements' by next to nothing, and Bi's in Bi₂Se₃ by over half."], "structure": {"cell": {"a": 4.739, "c": 9.708}, "sites": [["La", "1a", 0, 0, 0], ["La", "1b", "1/3", "2/3", 0.498], ["Pd", "1a", 0, 0, 0.3264], ["Au", "1a", 0, 0, 0.6463], ["Au", "1b", "1/3", "2/3", 0.1664], ["Au", "1b", "1/3", "2/3", 0.8544], ["Sn", "1c", "2/3", "1/3", 0.2653], ["Sn", "1c", "2/3", "1/3", 0.7479]], "relaxed_in": "r²SCAN", "starting_structure": "a calculated one from the Open Quantum Materials Database"}, "values": {"sites": {"Sn1": {"isomer_shift_mm_per_s": 1.78, "quadrupole_splitting_mm_per_s": -0.27, "Vzz_1e21_V_per_m2": 3.23, "asymmetry": 0, "Vzz_axis": "along c"}, "Sn2": {"isomer_shift_mm_per_s": 1.91, "quadrupole_splitting_mm_per_s": 0.81, "Vzz_1e21_V_per_m2": -9.74, "asymmetry": 0, "Vzz_axis": "along c"}}, "mean_isomer_shift_mm_per_s": 1.84}, "ground_state": {"method": "r²SCAN", "program": "dft", "energy_above_hull_meV_per_atom": 51, "magnetic_order": "none"}, "notes_on_the_results": {"notes": ["At Sn1, a coarser mesh of k-points changes the quadrupole splitting by 0.03 mm/s.", "By Löwdin's projections, Sn1's valence shell holds 1.45 s and 3.02 p electrons, of which the p orbital along the axis of Vzz holds 0.99 electrons, and the two across it 1.01 each on average; Sn2's valence shell holds 1.53 s and 3.10 p electrons, of which the p orbital along the axis of Vzz holds 1.09 electrons, and the two across it 1.00 each on average. These counts move charge from anions to cations, so they compare only between sites with like neighbours, and to about 0.03 electron. In our tests an imbalance of under 0.2 electron followed the gradient poorly. In a few test crystals an s electron was worth about +3.6 mm/s of shift, and a p electron −0.4."]}, "run_times": {"this_property": ["r²SCAN single point with electric field gradients, 2 runs (8 atoms): 22 s (1,125 k-points) and 29 s (2,601 k-points) on 16 vCPUs (AMD EPYC).", "r²SCAN single point (8 atoms, 540 k-points): 34 s on 4 vCPUs (AMD EPYC).", "Together these used 16 vCPU-minutes."]}}